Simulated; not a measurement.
{"formula": "LiTlThS3", "space_group": "Cmcm", "property": "effective masses", "method": {"name": "r²SCAN+rVV10 without spin–orbit coupling or phonons, as the bare bands' conductivity masses, averaged over each edge's carriers at 300 K", "program": "The DFT code and BoltzTraP2 26.3.1", "known_error": "We have no test on the bands of thorium, whose masses depend strongly on the functional."}, "notes": ["A carrier's mass is the harmonic mean over directions.", "The distance to the next band is the least at one k-point, among the states within 0.1 eV of the edge.", "In reality an actinide's 5f bands are much changed by spin–orbit coupling and by correlation, which are left out, so the figures for any edge that is made of them are only a rough guide.", "Coordinates of k are in the reciprocal axes of the conventional cell.", "The remaining notes are on the crystal's structure and ground state.", "The gap in r²SCAN+rVV10 is typically 20 to 30% too narrow, by our tests."], "structure": {"cell": {"a": 4.18, "b": 13.298, "c": 10.841}, "sites": [["Li", "4c", 0, 0.4547, 0.25], ["Tl", "4c", 0, 0.7369, 0.25], ["Th", "4a", 0, 0, 0], ["S", "4c", 0, 0.0542, 0.25], ["S", "8f", 0, 0.3699, 0.0552]], "relaxed_in": "r²SCAN+rVV10", "starting_structure": "a calculated one from the Open Quantum Materials Database"}, "values": {"electron_mass_mₑ": 1.3, "electron_masses_by_direction_mₑ": {"along a": 0.91, "along b": 1.3, "along c": 1.9}, "electron_density_of_states_mass_mₑ": 2.0, "effective_density_of_conduction_states_at_300_K_per_cm3": 7.1e+19, "conduction_bottom_at": "zone-boundary point k = (0, 1, 0)", "distance_to_the_next_conduction_band_eV": 0.0, "hole_mass_mₑ": 0.75, "hole_masses_by_direction_mₑ": {"along a": 0.54, "along b": 0.9, "along c": 0.97}, "hole_density_of_states_mass_mₑ": 0.7, "effective_density_of_valence_states_at_300_K_per_cm3": 1.5e+19, "valence_top_at": "Γ", "distance_to_the_next_valence_band_eV": 0.22}, "ground_state": {"method": "r²SCAN+rVV10", "program": "dft", "energy_above_hull_meV_per_atom": 45, "magnetic_order": "none"}, "run_times": {"this_property": ["r²SCAN+rVV10 single point with band energies, 6 runs (12 atoms, 48 k-points): from 7 s (bands at 194 k-points) to 22 s (bands at 215 k-points) on 16 vCPUs, summing to 90 s.", "BoltzTraP2, band interpolation and Boltzmann transport (12 atoms, 7 bands, 674 irreducible k-points): 16 s on 4 vCPUs (AMD EPYC).", "Together these used 25 vCPU-minutes."]}}